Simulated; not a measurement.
{"material": "amorphous Sn₅₈Zn₄₂ oxide", "nominal_atomic_percent": {"O": 61.24, "Sn": 22.48, "Zn": 16.28}, "how_its_cells_were_made": "The learned potential PET-MAD-S 1.6 cooled 6 melts of about 98 atoms (starting temperature 3200 to 3500 K) at 70 to 220 K/ps, with its pressure corrected to DFT's, to 45% of their starting temperature, and then to 300 K in a few ps. VASP, in r²SCAN+rVV10 without spin, then relaxed each glass's atoms and volume at 0 K. Springs kept the hot anions from pairing. So fast a quench leaves more disorder than a real glass has, and the composition may really crystallise or unmix.", "cell": "Number 3 of 6. One cell's values scatter about the glass's.", "atoms_in_the_cell": {"O": 60, "Sn": 22, "Zn": 16}, "structure": {"method": "A learned potential's quench, last relaxed in r²SCAN+rVV10 by our DFT code.", "cubic_cell_side_angstrom": 10.738, "positions_angstrom": {"O": [[8.93, 6.17, 5.37], [0.94, 5.76, 5.29], [2.3, 4.59, 2.9], [6.25, 2.77, 8.4], [1.09, 7.2, 2.73], [4.3, 6.11, 4.17], [7.68, 5.04, 8.03], [0.99, 2.06, 8.54], [7.36, 0.33, 5.19], [1.65, 9.97, 7.19], [5.11, 9.41, 6.62], [7.92, 2.71, 3.34], [3.67, 0.23, 2.07], [8.16, 7.66, 8.67], [6.87, 0.18, 8.0], [4.82, 0.47, 4.38], [5.97, 2.4, 5.64], [7.0, 3.28, 0.29], [2.04, 0.52, 4.69], [3.13, 7.17, 1.13], [0.93, 9.79, 2.3], [5.85, 7.05, 7.06], [8.54, 0.47, 10.67], [8.43, 8.62, 0.69], [10.71, 7.54, 7.52], [0.82, 0.75, 0.33], [0.14, 8.64, 5.0], [8.65, 3.15, 6.16], [9.9, 2.66, 1.47], [9.51, 0.25, 3.64], [3.57, 7.69, 8.96], [4.86, 2.77, 2.68], [1.44, 2.11, 2.64], [6.87, 10.43, 2.61], [2.46, 5.11, 8.5], [10.39, 0.85, 6.46], [10.42, 5.03, 8.0], [8.74, 5.39, 0.24], [7.13, 5.58, 2.33], [9.97, 5.05, 2.85], [1.09, 3.09, 6.17], [9.11, 2.37, 8.94], [5.86, 0.79, 0.06], [3.43, 3.03, 4.93], [4.74, 4.32, 7.28], [6.02, 8.93, 9.72], [5.52, 8.59, 1.46], [3.13, 6.9, 6.61], [2.72, 9.52, 10.52], [0.31, 7.49, 10.44], [6.43, 4.97, 5.11], [5.35, 5.97, 9.94], [3.74, 1.18, 7.3], [3.48, 8.67, 4.05], [10.06, 9.93, 8.73], [8.42, 8.87, 6.3], [3.59, 2.4, 10.24], [8.75, 7.81, 3.3], [6.23, 8.34, 4.26], [1.0, 4.4, 0.11]], "Sn": [[8.06, 9.49, 4.2], [1.83, 1.19, 6.55], [7.26, 1.64, 9.59], [1.36, 6.12, 7.18], [6.74, 3.87, 6.7], [10.7, 0.82, 2.17], [1.49, 8.33, 1.04], [10.39, 9.53, 6.76], [4.64, 7.63, 5.43], [4.94, 9.66, 3.07], [4.34, 6.02, 8.12], [10.21, 3.04, 7.33], [8.27, 3.97, 1.87], [10.32, 0.93, 9.6], [4.59, 7.76, 10.65], [3.29, 1.66, 3.51], [10.39, 6.8, 4.07], [5.57, 0.61, 6.35], [8.92, 6.44, 7.29], [6.74, 8.85, 7.8], [6.96, 9.91, 0.62], [0.72, 3.95, 1.99]], "Zn": [[4.87, 4.22, 4.25], [2.58, 9.25, 8.6], [2.96, 0.65, 0.26], [4.3, 2.71, 8.36], [7.26, 6.33, 4.12], [7.09, 5.02, 9.92], [1.67, 9.42, 4.13], [10.48, 5.62, 10.17], [2.08, 3.49, 9.61], [8.8, 1.7, 4.87], [9.5, 8.46, 9.85], [2.94, 6.42, 2.93], [8.13, 6.94, 1.45], [1.99, 4.22, 4.81], [6.35, 1.72, 3.65], [5.15, 2.56, 0.81]]}}, "density": {"method": "The volume that VASP's r²SCAN+rVV10 gave after the learned potential's quench.", "known_error": "It was 4% from the measured density (root mean square) in 45 oxide glasses and dense films.", "g_per_cm3": 6.19}, "thermal_conductivity": {"method": "Calculated by the harmonic theory of Allen and Feldman, in r²SCAN+rVV10 without spin, by our plane-wave PAW DFT code. That relaxed the cell's atoms again at its volume, to 0.003 eV/Å, and found its force constants by perturbation theory, at 500 eV and Γ. They were interpolated to 4×4×4 wavevectors, with the long-ranged forces of the Born charges. A mode's diffusivity sums its couplings to the others by the heat flux, and we gave that sum's delta function a Gaussian's standard deviation of 1 meV, which is four spacings of the lower half of the modes. The modes have Bose–Einstein statistics, and the structure is frozen at every temperature. Anharmonicity, the long free paths of sound waves, any electrons' heat and a film's interfaces are left out.", "known_error": "It usually reads low, and it failed its check on films. For about 55 bulk oxide glasses at room temperature, it gave a median 0.8 of the measured value, and 0.65 to 1.1 for eight in ten. About a quarter of those were measured as diffusivities, which we multiplied by our own heat capacities. For 19 oxide and nitride films the median was 0.8 too, but that range was 0.5 to 1.6, and it predicted the changes between one laboratory's films no better than assuming none. In–Zn and In–Ga–Zn oxides read 0.45 to 0.75, and no oxide of Hf or Zr could be checked. Other temperatures are nearly unchecked, and the cold values can be much lower still, as Si₃N₄'s was at 100 K.", "at_300_k_w_per_m_k": 0.781, "along_x_y_and_z_at_300_k_w_per_m_k": [0.773, 0.765, 0.805], "by_temperature_w_per_m_k": {"100 K": 0.443, "150 K": 0.579, "200 K": 0.672, "250 K": 0.736, "300 K": 0.781, "400 K": 0.836, "500 K": 0.866, "600 K": 0.883}}, "dielectric_response": {"method": "Perturbation theory in r²SCAN+rVV10 by our DFT code, on a shifted 2×2×2 mesh, with the ions' part from the harmonic modes at Γ. One soft mode can dominate that part in a cell.", "known_error": "These weren't themselves checked against measurements. In 356 oxide cells both constants were a median 2% above those of a method in VASP, whose static constant erred by about 25% against measured oxides. That one was 1.6 to 1.8 times too high for five of nine films with much La or Zr, and only 0.4 to 0.6 of the four highest measured constants, those of Nb₂O₅, SrTa₂O₆, LaLuO₃ and a bismuth borate.", "electronic_dielectric_constant": 4.28, "static_dielectric_constant": 15.8, "mean_born_charges_e": {"O": -2.06, "Sn": 4.02, "Zn": 2.19}}, "notes_on_the_results": {"remarks": ["1 of the 6 melts showed Bragg peaks at first, and ended amorphous only when cooled again, faster."]}, "run_times": ["r²SCAN+rVV10 relaxation, perturbation theory with a field and Allen–Feldman sums in our DFT code (98 atoms): 705 s on 16 vCPUs (AMD EPYC)."]}